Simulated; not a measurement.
{"formula": "Cs3BiSe3", "space_group": "P2_13", "property": "refractive index and optical absorption", "method": {"name": "r²SCAN+rVV10 by independent particles, moved to HSE06's gap, without excitons, local fields, phonons or spin–orbit coupling", "program": "dft", "known_error": "In our tests on 54 crystals with direct gaps over 1.2 eV, it missed the refractive index measured below the gap by 3% on average, while Abbe numbers were about a quarter too high, and absorption near the edge was often only half the measured."}, "notes": ["If p, d or f levels of Bi form a band edge, spin–orbit coupling mixes them, which can brighten a weak or forbidden transition, though not one that parity forbids.", "The onsets share the error of HSE06's gap. In our tests on 56 compounds of Tl, Pb or Bi, HSE06 without spin–orbit coupling missed the measured gap by 0.5 eV on average, and was usually too wide.", "Coordinates of k are in the reciprocal axes of the conventional cell.", "The remaining notes are on the crystal's structure and ground state.", "Without spin–orbit coupling, the gap in r²SCAN+rVV10 of a compound of Pb, Bi or Po can be far wider than the real one, as it is in PbTe and Bi₂Te₃.", "With spin–orbit coupling a gap in r²SCAN+rVV10 is usually too narrow, so it needn't be nearer the real one than the gap without."], "caution": "Some of these results are doubtful; see the notes after them.", "structure": {"cell": {"a": 10.538}, "sites": [["Cs", "4a", 0.0674, 0.0674, 0.0674], ["Cs", "4a", 0.3126, 0.3126, 0.3126], ["Cs", "4a", 0.8239, 0.8239, 0.8239], ["Bi", "4a", 0.5322, 0.5322, 0.5322], ["Se", "12b", 0.0028, 0.2077, 0.3915]], "relaxed_in": "r²SCAN+rVV10", "starting_structure": "a calculated one from the Materials Project"}, "values": {"refractive_index_at_long_wavelengths": 2.13, "electronic_permittivity": 4.56, "refractive_index_at_589_nm": 2.3, "abbe_number": 6.7, "onset_of_direct_absorption_at_1_per_μm_eV": 2.84, "onset_above_band_gap_eV": 0.0, "onset_of_direct_absorption_at_10_per_μm_eV": 2.96, "direct_absorption_at_589_nm_per_μm": 0, "efficiency_of_an_ideal_solar_cell_0.5_μm_thick_by_direct_absorption_percent": 6.6}, "ground_state": {"method": "r²SCAN+rVV10", "program": "dft", "energy_above_hull_meV_per_atom": 0, "magnetic_order": "none"}, "notes_on_the_results": {"notes": ["Every transition is moved up by 0.51 eV, which makes the least direct gap 2.84 eV, as in HSE06. That is also its band gap.", "The transition across r²SCAN+rVV10's least direct gap, at a point near k = (0.37, 0, 0), is weak: its Kane energy 2|p|²/m is 0.15 eV, as a mean over polarisations. That is summed over the 2 transitions within about 0.03 eV of the lowest. The first transition at that point whose mean Kane energy is 1 eV or more lies 1.25 eV higher.", "Up to 10 eV, the mean ε₂, smoothed by 0.1 eV, has peaks of 3.0 at 3.2 eV, 4.3 at 3.8 eV, 6.1 at 5.4 eV and 6.4 at 6.2 eV.", "Sunlight (AM1.5G) offers 2.8 mA/cm² above the band gap of 2.84 eV, of which a film 500 nm thick on a mirror, with no reflection at its front, absorbs 2.8. With only the radiative loss of a perfect absorber with that gap, a film's efficiency would be 6.6%.", "Spin–orbit coupling, which is left out, narrows the least direct gap by 0.30 eV, and may move the onsets by as much. The Abbe number would be lower, with the edge so near to blue light.", "The remaining notes are on the crystal's structure and ground state.", "The ground state's band edges weren't searched for again with spin–orbit coupling, so its gap with that may be too wide."]}, "run_times": {"this_property": ["HSE06 single point with band energies (28 atoms, 4 k-points, bands at 5 k-points): 60 s on 32 vCPUs (AMD EPYC).", "r²SCAN+rVV10 single point with independent-particle optics (28 atoms, 3×3×3 k-mesh, 373 bands, k·p interpolation between the k-points): 57 s on 16 vCPUs (AMD EPYC).", "r²SCAN+rVV10 single point with independent-particle optics (28 atoms, 3×3×3 k-mesh, 1 k-point for the optics, 62 empty bands): 51 s on 16 vCPUs (AMD EPYC).", "Together these used 61 vCPU-minutes."]}}